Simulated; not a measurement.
{"formula": "ScAl2", "space_group": "Fd-3m", "property": "phonon-limited electrical resistivity", "method": {"name": "Harmonic phonons and their coupling to the electrons by linear response in r²SCAN, without spin–orbit coupling, and then the Boltzmann equation, whose result our own script scales to the converged plasma energy", "program": "dft", "known_error": "In our tests it gave 0.35 to 1.6 times the measured resistivities of 37 compounds, and typically 0.85 times."}, "notes": ["The mesh of phonons stands for a supercell 13 Å wide. The electrons' smearing of 0.4 eV, with which the phonons were calculated, can hide a weak charge-density wave. For the sums over the Fermi surface, the phonons and their coupling were interpolated onto a much denser mesh.", "The wire is a square one along an edge of the cubic cell, whose walls scatter every electron diffusely. Wires in other directions may differ: in our two tests on cubic metals, they gave up to 7% more in NiAl, and about twice as much in ReO₃.", "In our tests on 20 superconductors, λ in r²SCAN was typically 1.5 times the value inferred from experiment."], "caution": "Some of these results are doubtful; see the notes after them.", "structure": {"origin_choice": 2, "cell": {"a": 7.556}, "sites": [["Sc", "8a", 0.125, 0.125, 0.125], ["Al", "16d", 0.5, 0.5, 0.5]], "relaxed_in": "r²SCAN", "starting_structure": "a calculated one from the Materials Project"}, "values": {"resistivity_300K_microohm_cm": 16, "resistivity_rise_300K_percent_per_K": 0.4, "resistivity_77K_microohm_cm": 1.5, "resistivity_of_8nm_wire_along_best_of_three_axes_300K_microohm_cm": 32, "current_weighted_mean_free_path_300K_nm": 9.5, "drude_lifetime_300K_fs": 17, "electronic_thermal_conductivity_by_wiedemann_franz_300K_W_per_m_K": 45, "plasma_energy_eV": 4.2, "root_mean_square_fermi_speed_1e6_m_per_s": 0.46, "states_of_both_spins_at_fermi_level_per_eV_per_atom": 0.56, "electron_phonon_coupling_lambda": 0.25, "transport_electron_phonon_coupling": 0.27, "phonon_energy_below_which_half_of_the_transport_coupling_lies_meV": 26, "phonon_energy_below_which_half_of_the_resistivity_at_77K_lies_meV": 24}, "ground_state": {"method": "r²SCAN", "program": "dft", "energy_above_hull_meV_per_atom": 0, "magnetic_order": "none"}, "notes_on_the_results": {"notes": ["In μΩ cm, the resistivity is 1207 times the transport coupling, λ_tr, over the square of the plasma energy in eV, times 0.91 for how fully 300 K excites the phonons, and times 0.97 for the rest: the current favours the states that scatter least, and the bands change within kT of the Fermi level. The rise with temperature and the value at 77 K are by Ziman's formula, which at 77 K lay 10 to 80% above the full Boltzmann equation in our tests.", "The mean free path isn't scaled to the converged plasma energy, and its convergence with the mesh for the Fermi surface wasn't checked. With an eighth of the points on the mesh for the Fermi surface, the resistivity comes out 4% lower, and the wire's differs by 1%. The full mesh's density of states is within 3% of the converged one. The phonons' own mesh wasn't refined. At q = (0.5, 0.5, 0.5) in the reciprocal axes of the cell that is given, where a distortion would double the primitive cell, the phonons are merely interpolated, so an instability there could be missed.", "The remaining notes are on the crystal's structure and ground state.", "Learned potentials relaxed some other structures of this formula and put them higher, and DFT didn't calculate them, so one may still be lower."]}, "run_times": {"this_property": ["r²SCAN single point, 2 runs (6 atoms): 4 s (5×5×5 k-mesh) and 5 s (9×9×9 k-mesh) on 4 vCPUs (AMD EPYC).", "r²SCAN relaxation (6 atoms, 7×7×7 k-mesh, 2 steps): 6 s on 4 vCPUs (AMD EPYC).", "r²SCAN DFPT electron–phonon coupling with its ground state, Boltzmann resistivity and Eliashberg equations (6 atoms, 432 k-points, 16-point q-mesh, 8,192-point fine k- and q-mesh): 20 min on 16 vCPUs (Intel Xeon).", "Together these used 5.4 vCPU-hours."]}}